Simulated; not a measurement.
{"formula": "C26H32N2O8", "space_group": "P-1", "property": "orbital make-up of the electronic states", "method": {"name": "r²SCAN+rVV10, with Löwdin's projections of the states", "program": "our DFT code", "known_error": "In our tests on 61 crystals, our DFT code and VASP agreed within 0.05 eV on a centre and 1 point on a share nine times in ten, but another choice of orbitals often changes a share by 10 to 60% of itself, and typically moves a centre by 0.1 eV, or by 0.3 for an early metal's d and 0.7 for a metal's p."}, "notes": ["Our DFT code projects the states on free atoms' orbitals, made orthogonal by Löwdin's method, and our own script averages over energy, so counts and shares are approximate.", "A shell's centre is the mean energy of the middle 80% of its filled states, over all its element's atoms, and its marks are the means around their 10% and 90% points. Its count includes its share of the bonds, so a formally empty shell has one too.", "What a shell has below the lowest energy that is counted, as in the 2s bands of N, O and F, is left out, so its count can be short.", "Energies are from the valence-band top, and states are counted down to −12 eV. A shell may have gaps between its marks, so its centre is a mean and needn't be a level. Weight in a distant band can pull a mark far out, and the centre too.", "The shares of the highest filled and the lowest empty state are means over any states that are degenerate with them. Those within 0.3 eV can differ, since a flatter band nearby can outweigh that state.", "The rest of the states lies in shells that aren't named, such as most elements' outer s, or in no orbital, as between the atoms.", "The remaining notes are on the crystal's structure and ground state.", "In a crystal of molecules, the gap in r²SCAN+rVV10 was typically 35 to 45% narrower than by G₀W₀ in our tests."], "structure": {"cell": {"a": 5.894, "b": 9.002, "c": 11.298, "alpha": 102.04, "beta": 97.31, "gamma": 98.38}, "sites": [["C", "2i", 0.0297, 0.2441, 0.4651], ["C", "2i", 0.0652, 0.888, 0.6494], ["C", "2i", 0.1039, 0.381, 0.9547], ["C", "2i", 0.107, 0.5985, 0.1063], ["C", "2i", 0.1168, 0.7895, 0.7479], ["C", "2i", 0.1955, 0.6879, 0.5406], ["C", "2i", 0.1995, 0.6496, 0.6689], ["C", "2i", 0.2195, 0.2508, 0.904], ["C", "2i", 0.227, 0.7081, 0.2227], ["C", "2i", 0.2887, 0.8779, 0.8587], ["C", "2i", 0.2952, 0.9504, 0.6169], ["C", "2i", 0.3737, 0.8313, 0.5535], ["C", "2i", 0.4201, 0.606, 0.7226], ["H", "2i", 0.0456, 0.2492, 0.2221], ["H", "2i", 0.0489, 0.0303, 0.3236], ["H", "2i", 0.065, 0.1983, 0.5466], ["H", "2i", 0.0648, 0.5489, 0.6615], ["H", "2i", 0.1078, 0.7281, 0.2886], ["H", "2i", 0.1038, 0.141, 0.8937], ["H", "2i", 0.182, 0.3218, 0.4545], ["H", "2i", 0.2086, 0.5892, 0.4692], ["H", "2i", 0.2596, 0.2583, 0.8133], ["H", "2i", 0.2925, 0.8207, 0.2056], ["H", "2i", 0.3216, 0.9682, 0.0298], ["H", "2i", 0.3705, 0.6632, 0.2651], ["H", "2i", 0.3802, 0.2517, 0.9638], ["H", "2i", 0.3891, 0.0672, 0.6511], ["H", "2i", 0.4376, 0.4462, 0.1297], ["H", "2i", 0.4574, 0.1673, 0.4742], ["O", "2i", 0.1997, 0.9013, 0.9609], ["O", "2i", 0.4159, 0.413, 0.3308], ["O", "2i", 0.4084, 0.5815, 0.8335], ["O", "2i", 0.4934, 0.9272, 0.8552], ["N", "2i", 0.2056, 0.4798, 0.0597]], "relaxed_in": "r²SCAN+rVV10", "starting_structure": "a measured one from the Crystallography Open Database"}, "values": {"filled_shells": {"C 2p": {"electrons_per_atom": 2.7, "centre_eV": -4.63, "lower_mark_eV": -8.6, "upper_mark_eV": -1.3}, "H 1s": {"electrons_per_atom": 0.7, "centre_eV": -5.27, "lower_mark_eV": -9.7, "upper_mark_eV": -2.4}, "O 2p": {"electrons_per_atom": 4.7, "centre_eV": -3.95, "lower_mark_eV": -8.3, "upper_mark_eV": -0.9}, "N 2p": {"electrons_per_atom": 3.5, "centre_eV": -4.36, "lower_mark_eV": -9.7, "upper_mark_eV": -1.1}}, "shares_within_0.3_eV_of_the_valence_band_top_percent": {"C 2p": 84, "O 2p": 9, "H 1s": 3, "N 2p": 1, "the rest": 3}, "shares_within_0.3_eV_of_the_conduction_band_bottom_percent": {"N 2p": 51, "C 2p": 41, "H 1s": 4, "the rest": 4}, "shares_of_the_highest_filled_state_percent": {"C 2p": 83, "O 2p": 10, "H 1s": 3, "N 2p": 2, "the rest": 3}, "shares_of_the_lowest_empty_state_percent": {"N 2p": 50, "C 2p": 41, "H 1s": 3, "the rest": 5}}, "ground_state": {"method": "r²SCAN+rVV10", "program": "our DFT code", "energy_above_hull_meV_per_atom": 170, "magnetic_order": "none"}, "notes_on_the_results": {"notes": ["The remaining notes are on the crystal's structure and ground state.", "Its volume ends 9% smaller than in the measured structure from which it began. The calculation leaves out thermal and zero-point expansion."]}, "run_times": {"this_property": ["Our DFT code, r²SCAN+rVV10 single point with density of states (68 atoms, 45 k-points, 350-point k-mesh for the density of states): 2.9 min on 16 vCPUs (Intel Xeon)."]}}